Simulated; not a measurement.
{"formula": "CoH2Br2", "space_group": "C2/m", "property": "effective masses", "method": {"name": "r²SCAN+U+rVV10 without spin–orbit coupling or phonons, as the bare bands' conductivity masses, averaged over each edge's carriers at 300 K", "program": "The DFT code and BoltzTraP2 26.3.1"}, "notes": ["The layers lie in the ab plane.", "A carrier's mass is the harmonic mean over directions.", "The distance to the next band is the least at one k-point, among the states within 0.1 eV of the edge.", "A density-of-states mass is that of one band with both spins which would hold as many carriers.", "The moments are held in their order, which a real crystal may have lost at 300 K. Another order, even of nearly the same energy, can halve or double a heavy mass.", "Values are capped at 50 mₑ. A heavier mass is only rough, and the interpolation's noise can make it far too light.", "These masses can depend strongly on the U, and with the same U two codes differed by a quarter in one of our tests. Real carriers in such a crystal may hop as small polarons, which are left out.", "Coordinates of k are in the reciprocal axes of the conventional cell.", "The remaining notes are on the crystal's structure and ground state.", "In our tests on five chlorides and bromides, the gap in r²SCAN with a U was up to 1.5 eV too narrow.", "r²SCAN+U+rVV10 can choose the wrong magnetic order, or give one to a crystal that really has none."], "caution": "Some of these results are doubtful; see the notes after them.", "structure": {"cell": {"a": 6.474, "b": 3.743, "c": 8.49, "beta": 90.47}, "sites": [["Co", "2a", 0, 0, 0], ["H", "4i", 0.0498, 0, 0.5223], ["Br", "4i", 0.3316, 0, 0.8303]], "relaxed_in": "r²SCAN+U+rVV10 (U = 2.3 eV on Co)", "starting_structure": "a calculated one from the Alexandria database"}, "values": {"electron_mass_mₑ": 13, "electron_masses_by_direction_mₑ": {"along a": 9.0, "along b": 9.0, "along c": "over 50"}, "electron_mass_within_layers_mₑ": 9.0, "electron_density_of_states_mass_mₑ": 15, "effective_density_of_conduction_states_at_300_K_per_cm3": 1.4e+21, "conduction_bottom_at": "Γ", "distance_to_the_next_conduction_band_of_its_spin_eV": 0.39, "distance_to_the_conduction_bottom_of_the_other_spin_eV": 2.19, "hole_mass_mₑ": 2.3, "hole_masses_by_direction_mₑ": {"along a": 1.5, "along b": 1.6, "along c": "over 50"}, "hole_mass_within_layers_mₑ": 1.6, "hole_density_of_states_mass_mₑ": 5.1, "effective_density_of_valence_states_at_300_K_per_cm3": 2.9e+20, "valence_top_at": "zone-boundary point k = (0, 0, 0.5)", "distance_to_the_next_valence_band_of_its_spin_eV": 0.0, "distance_to_the_valence_top_of_the_other_spin_eV": 0.51}, "ground_state": {"method": "r²SCAN+U+rVV10", "program": "dft", "energy_above_hull_meV_per_atom": 11, "magnetic_order": "ferromagnetic", "kind_of_order_is_decided_in_this_method": false}, "notes_on_the_results": {"notes": ["Electrons, whose edge lies at Γ: 8.99 mₑ along a, 9.00 along b and 1400 along c, with a harmonic mean of 13.5. Within the layers the harmonic mean is 9.00. Their density-of-states mass, that of one band with both spins which would hold as many carriers as all their valleys do, is 14.8 mₑ. At the edge's own wavevector, the next band of its spin lies 0.90 eV higher. Among the states within 0.1 eV of the edge, that vertical distance falls to about 0.39 eV. The other spin's edge lies about 2.19 eV higher.", "Holes, whose edge lies at the zone-boundary point k = (0, 0, 0.5): 1.54 mₑ along a, 1.56 along b and over 1300 along c, with a harmonic mean of 2.32. Within the layers the mass runs from 1.54 mₑ along a to 1.56 along b, with a harmonic mean of 1.55. Their density-of-states mass, that of one band with both spins which would hold as many carriers as all their valleys do, is 5.12 mₑ. Two bands of one spin meet at the edge, to within 5 meV. The other spin's edge lies about 0.51 eV lower.", "The remaining notes are on the crystal's structure and ground state.", "The magnetic order is undecided, since the lowest states are too close to rank with confidence."], "on_the_method": {"known_error": "We have no test on magnets or on bands as narrow as its electrons', whose masses depend strongly on the functional and the U, and whose real carriers often hop as small polarons."}}, "run_times": {"this_property": ["r²SCAN+U+rVV10 single point with band energies, 5 runs (5 atoms, 384 k-points, spin-polarised): from 9 s (bands at 263 k-points) to 14 s (bands at 138 k-points) on 16 vCPUs (Intel Xeon), summing to 56 s.", "r²SCAN+U+rVV10 single point with band energies (5 atoms, 384 k-points, bands at 2 k-points, spin-polarised): 26 s on 4 vCPUs (Intel Xeon).", "BoltzTraP2, band interpolation and Boltzmann transport (5 atoms, 4 bands, 665 irreducible k-points): 9 s on 4 vCPUs (AMD EPYC).", "Together these used 17 vCPU-minutes."]}}